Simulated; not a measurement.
{"formula": "YCrTeO6", "space_group": "P-31c", "property": "magnetocrystalline anisotropy and orbital moments", "method": {"name": "r²SCAN with spin–orbit coupling, in the projected form, by second variation", "program": "dft", "known_error": "On insulators with first-row d³ or high-spin d⁵ ions in our tests, it missed the measured anisotropy by up to 0.35 meV per magnetic atom. On eight of those in the DFT code, second variation missed by up to 0.13 meV, which was half of that crystal's measured value, and gave the wrong sign for one with a tiny anisotropy. r²SCAN has no unique form for spins that can tilt. On 60 random magnets with small cells, in the DFT code but with older PAW data and coarser k-meshes, the spin–orbit part in its multicollinear form, which we trust less, differed from the projected form's by a median of 21%, and had the other sign for 6. In the projected form, second variation came within 10% of self-consistent runs for 56 of the 58 of those that had both."}, "notes": ["These values belong to the calculated collinear order, which may well not be the real one, and another order would have others.", "Spin–orbit coupling is added to the collinear state by second variation. In r²SCAN the spin moments within atomic spheres are Cr ±2.40 μB. This calculation leaves out the U, so its moments and gap differ from the ground state's. Without spin–orbit coupling, and on a rough k-mesh, the gap is about 2.9 eV.", "The anisotropy is for 0 K, and includes the dipolar energy. We haven't tested the orbital moments against measurements.", "The remaining notes are on the crystal's structure and ground state.", "In our tests on oxides, the gap in r²SCAN with a U missed measured ones by 0.5 eV on average, and was about as often too wide as too narrow.", "r²SCAN+U can choose the wrong magnetic order, or give one to a crystal that really has none."], "caution": "The crystal's structure or ground state is in some doubt; see the notes after the results.", "values": {"anisotropy_constant_MJ_per_m3": 0.082, "anisotropy_energy_meV_per_magnetic_atom": 0.056, "easy_axis": "[−0.02 0 1]", "hard_axis": "[120]", "direction_is_clear_of_the_known_error": false, "orbital_moments_μB": {"spins along [−0.02 0 1]": {"Cr": -0.024}, "spins along [1 0 0.01]": {"Cr": -0.024}}}, "structure": {"cell": {"a": 5.121, "c": 9.728}, "sites": [["Y", "2b", 0, 0, 0], ["Cr", "2c", "1/3", "2/3", 0.25], ["Te", "2d", "2/3", "1/3", 0.25], ["O", "12i", 0.009, 0.3655, 0.6403]], "relaxed_in": "r²SCAN+U (U = 1 eV on Cr)", "starting_structure": "a calculated one from the Materials Project"}, "ground_state": {"method": "r²SCAN+U", "program": "dft", "energy_above_hull_meV_per_atom": 0, "magnetic_order": "antiferromagnetic"}, "notes_on_the_results": {"notes": ["In the calculated order, spins are opposed in 2/3 of the Cr–Cr pairs at 5.12 Å and in 1/3 at 5.69 Å. The real crystal's pattern can be another.", "The easiest direction comes out as [−0.02 0 1]. Spins along [1 0 0.01] cost 0.056 meV per magnetic atom more, and along [120], the hardest, 0.076. The barrier between the first two is K = 0.082 MJ/m³. In our tests on insulators semilocal functionals have missed by as much as this K, so which direction is easiest is in some doubt. The order has less symmetry than the crystal, and this is for the domain whose spins are reversed by the shortest step along [110] and kept by that along a.", "In meV per magnetic atom, the energy along [1 0 0.01] less that along [−0.02 0 1] is made of +0.060 from spin–orbit coupling in second variation and −0.003 from the dipolar fields between the atoms (without a sample's shape). Half the change in each element's spin–orbit energy is Y −0.002, Cr +0.050, Te +0.010, O +0.002. That splits what two elements cause together equally between them, and would add up to the first part if second order were exact.", "Orbital moments are means over a site's atoms, projected on orthogonalised (Löwdin) atomic orbitals, in second variation, and positive where parallel to the atom's spin.", "The dipolar part is summed over the spin density of the run without spin–orbit coupling. It leaves out each atom's field on itself, taking an atom to be all the points that lie nearest to it. With touching spheres as the atoms, it would be +0.001 meV per magnetic atom, in place of −0.003.", "In its projected form, r²SCAN sees the spin density only along the direction that is being tested, so a tilt of the spins away from that direction has no exchange field.", "The finest k-mesh has 192 points, with a smearing of 0.05 eV. The directions are compared by their free energies at that smearing. The PAW data and the cutoff, of 594 eV, are the defaults of the DFT code.", "The remaining notes are on the crystal's structure and ground state.", "Learned potentials relaxed some other structures of this formula and put them higher, and DFT didn't calculate them, so one may still be lower."]}, "run_times": {"this_property": ["r²SCAN single point (36 atoms, 24 k-points, spin-polarised): 22 s on 8 vCPUs (Intel Xeon).", "NumPy and SciPy, dipolar sum over the spin density: 23 s on 8 vCPUs (Intel Xeon).", "r²SCAN single point with force-theorem magnetic anisotropy, continued from the converged state, 2 runs (36 atoms, 24 k-points, spin-polarised): 66 s and 3.2 min (192-point k-mesh for the non-self-consistent bands) on 8 vCPUs (Intel Xeon).", "Together these used 40 vCPU-minutes."]}}